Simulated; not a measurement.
{"formula": "NaDySe2", "space_group": "R-3m", "property": "point defect", "of": {"defect": "F on Se's site"}, "method": {"name": "r²SCAN+rVV10 supercell at one k-point, searched from several starting structures in PBEsol, corrected for its size, and set against HSE06's band edges", "program": "VASP 6.6.1, with our DFT code for the band edges and the permittivity, and pydefect 0.10.1 for the correction"}, "notes": ["Charges from +1 to −1 were calculated, in a supercell of 48 atoms whose images lie 11.0 Å apart. There, at one mean-value k-point, away from Γ, VASP relaxed ten defect structures with PBEsol, and then, with r²SCAN+rVV10, the best at each charge that the defect held. A relaxation stops, often at its first step in the second functional, once it is predicted to gain under 4 meV more in the first or 8 meV in the second, and that gain is counted. One that runs out of steps may have up to 50 meV left. The size correction (after Kumagai and Oba) uses a static permittivity of 8.8 to 15.2 by axis.", "The remaining notes are on the crystal's structure and ground state.", "Dy is calculated as trivalent, with its 4f electrons held in the core, so their moment and levels are left out. Its PAW file is pslibrary's, regenerated with an added f projector that was set by agreement with VASP.", "The gap in r²SCAN+rVV10 is usually too narrow, but the 4f levels that are left out, above all Pr's and Tb's, can really lie inside a wide gap, and make the real one narrower still."], "caution": "Some of these results are doubtful; see the notes after them.", "values": {"host_band_gap_eV": 2.62, "stable_charges": [1, 0], "transition_levels": [{"charges": "+1/0", "above_valence_band_eV": 2.58, "below_conduction_band_eV": 0.04, "kind": "shallow donor"}], "formation_energy_with_fermi_level_at_valence_band_top_eV": {"+1": -1.36, "0": 1.22}, "formation_energy_with_fermi_level_in_mid_gap_eV": -0.05, "growth_for_these_energies": {"favours_the_defect": "most", "chemical_potentials_from_elements_at_0_K_eV": {"F": -6.07, "Se": -3.85}, "in_equilibrium_with": ["elemental Na", "solid NaDyF₄ (structure by analogy)", "solid NaDy₃Se₄ from Alexandria"]}}, "structure": {"cell": {"a": 4.103, "c": 20.584}, "sites": [["Na", "3a", 0, 0, 0], ["Dy", "3b", 0, 0, 0.5], ["Se", "6c", 0, 0, 0.2442]], "relaxed_in": "r²SCAN+rVV10", "starting_structure": "a calculated one from the Materials Project"}, "ground_state": {"method": "r²SCAN+rVV10", "program": "our DFT code", "energy_above_hull_meV_per_atom": 0, "magnetic_order_without_4f_moments": "none"}, "notes_on_the_results": {"notes": ["Aligned by the mean electrostatic potential, HSE06's valence-band top lies 0.27 eV below r²SCAN+rVV10's, and its conduction-band bottom 0.16 eV above r²SCAN+rVV10's, whose gap is 2.19 eV with the supercell's settings. The 4f electrons of Dy are held in the core, so any band edge, level or trapping that they would bring is left out. Unless it is said below, a deep level stays put while those edges move, so its depth changes by that edge's shift.", "The level (+1/0) is shallow: no deeper state of its electron was found by a search that began in PBEsol, and a hydrogen-like model with a calculated band mass of 0.48 free-electron masses binds it by roughly 0.04 eV.", "At a charge of +1, it has 3 Dy at 2.42 to 2.46 Å, where Se had 3 Dy at 2.86 Å and 3 Na at 3.00 Å (of which 3 Na are now 3.77 to 3.82 Å away), and lies 0.9 Å off the site.", "At a charge of −1 the extra electrons spread widely from each of the search's usual starting structures that settled in PBEsol, whose conduction band lies too low. So four distorted starting structures were relaxed again at a k-point where that band lies 0.29 eV higher. None gave a settled structure with those electrons localised in the gap. A DX centre isn't ruled out.", "F₂ is taken as no richer than at 1000 K and 1 bar, and all else is at 0 K. With the Fermi level less than 1.36 eV above the valence-band top its energy is below zero, so it would form until it had pushed the Fermi level back.", "Only the nearest neighbours are listed, so longer bonds may be left out. HSE06 often makes so wide a gap too narrow, by a few tenths of an eV or, in the widest, by over 2 eV, so levels may lie further from one edge or both than is given, and one just inside the true gap may be missed. The edges' error also passes into the formation energies of charged states, and of those with a shallow or localised carrier."], "on_the_method": {"known_error": "Twenty donors' levels were 0.15 eV from measured ones on average, but the seven deeper than 0.1 eV were 0.4 off and the worst 1.4; formation energies were 0.5 eV off for Schottky and Frenkel pairs, nearly all in halides, and a like calculation of neutral oxygen vacancies was 0.8 eV off."}}, "run_times": {"this_property": ["Our DFT code, r²SCAN single point, 2 runs (4 atoms): 6 s (108 k-points) and 8 s (400 k-points) on 4 vCPUs (AMD EPYC).", "Our DFT code, r²SCAN single point with band energies, 3 runs (4 atoms): from 6 s (108 k-points, bands at 8 k-points) to 7 s (196 k-points, bands at 4 k-points) on 4 vCPUs (AMD EPYC), summing to 20 s.", "Our DFT code, HSE06 single point (4 atoms, 108 k-points): 13 s on 16 vCPUs (AMD EPYC).", "Our DFT code, r²SCAN DFPT Γ-point phonons, permittivity and Born charges with their ground state (4 atoms, 108 k-points, 864-point k-mesh for the field's response in a reduced basis, 1,176-point k-mesh for the sum of the electric susceptibility): 4.5 min on 4 vCPUs (AMD EPYC).", "pydefect, finite-size charge corrections, 9 runs: 2 to 3 s each on 4 vCPUs (AMD EPYC), summing to 22 s.", "Its runs, timed or not, include those on the perfect crystal, and any on an element, but not those behind its hull of competing phases."]}}